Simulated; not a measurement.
{"formula": "Rb2S3", "space_group": "Cmc2_1", "property": "surface energy and band edges", "of": {"face": "(0 1 0)", "termination": "Rb, with Rb at 0.32 Å and 2 S at 0.92 Å beneath it as cut"}, "method": {"name": "r²SCAN+rVV10 on a slab, with HSE06 for the band edges that are marked so", "program": "dft", "known_error": "In our tests on ten faces, ionisation energies were on average 0.4 eV off in HSE06 and 0.8 in r²SCAN, and up to 1.1 and 1.7 too low (MgO), and seven faces' affinities 0.3 and 0.4 eV off on average, and up to 0.9 and 1.2; the surface energy is untested."}, "notes": ["The band edges are the crystal's own, and leave out the face's states in the gap.", "The cut breaks 21.2 Rb–S (3.23 to 4.08 Å) bonds per nm², for the two new faces together.", "The slab is bare and stoichiometric. A learned potential (PET-OMat) chose its cut and starting positions, from which r²SCAN+rVV10 relaxed it, with its middle held. A reconstruction may have been missed.", "The remaining notes are on the crystal's structure and ground state.", "The gap in r²SCAN+rVV10 is typically 20 to 30% too narrow, by our tests."], "caution": "The crystal's structure or ground state is in some doubt; see the notes after the results.", "values": {"surface_energy_J_per_m2": 0.37, "ionisation_energy_eV": 3.05, "electron_affinity_eV": 1.46, "ionisation_energy_hse06_eV": 3.5, "electron_affinity_hse06_eV": 1.1, "gap_at_face_eV": 1.28, "filled_surface_states_above_valence_top_eV": 0.3, "tensile_surface_stress_averaged_over_directions_N_per_m": 0.2, "outer_atoms_move_out_from_slab_middle_A": {"Rb": -0.18}}, "structure": {"cell": {"a": 7.449, "b": 10.387, "c": 7.616}, "sites": [["Rb", "4a", 0, 0.0733, 0], ["Rb", "4a", 0, 0.3957, 0.2258], ["S", "4a", 0, 0.2949, 0.6869], ["S", "8b", 0.2248, 0.3383, 0.8406]], "relaxed_in": "r²SCAN+rVV10", "starting_structure": "a measured one from the Crystallography Open Database", "slab": {"atoms": 40, "thickness_A": 20.8, "surface_cell": {"a": 7.45, "b": 7.62, "gamma": 90.0}}}, "ground_state": {"method": "r²SCAN+rVV10", "program": "dft", "energy_above_hull_meV_per_atom": 0, "magnetic_order": "none"}, "notes_on_the_results": {"notes": ["Another cut of this face gives 0.39 J/m².", "The remaining notes are on the crystal's structure and ground state.", "Learned potentials relaxed some other structures of this formula and put them higher, and DFT didn't calculate them, so one may still be lower."]}, "run_times": {"this_property": ["The learned potential PET-OMat, first guess at the structure, which DFT may not use (10 atoms): 10 s on 4 vCPUs (AMD EPYC).", "The learned potential PET-OMat, screening and relaxations of candidate slabs, 5 runs (at most 128 atoms): from 50 s (1 face) to 4.0 min (15 faces) on 16 vCPUs (Intel Xeon), summing to 8.6 min.", "r²SCAN+rVV10 single point, 17 runs: from 7 s (20 atoms, 32 k-points) to 12 min (100 atoms, 30 k-points, cell with vacuum) on 16 vCPUs, summing to 28 min.", "r²SCAN+rVV10 single point, 5 runs: from 9 s (10 atoms, 45 k-points) to 37 s (30 atoms, 4 k-points, cell with vacuum) on 4 vCPUs (Intel Xeon), summing to 1.9 min.", "r²SCAN+rVV10 single point (20 atoms, 405 k-points): 4 s on one H100 GPU.", "r²SCAN+rVV10 single point, 4 runs: from 7 s (10 atoms, 48 k-points) to 34 s (30 atoms, 12 k-points, cell with vacuum) on 4 vCPUs, summing to 63 s.", "r²SCAN+rVV10 relaxation in a fixed cell (30 atoms, 9 k-points, cell with vacuum, 5 steps): 48 s on 4 vCPUs (AMD EPYC 9R45).", "r²SCAN+rVV10 relaxation in a fixed cell, 5 runs (9 k-points, cell with vacuum): from 14 s (40 atoms, 4 steps) to 29 s (30 atoms, 6 steps) on 16 vCPUs, summing to 2.0 min.", "r²SCAN+rVV10 single point with band energies, 3 runs (40 atoms, bands at 16 k-points, cell with vacuum): from 35 s (9 k-points) to 60 s (12 k-points) on 16 vCPUs, summing to 2.3 min.", "r²SCAN+rVV10 single point with band energies, 2 runs (10 atoms, bands at 1 k-point): 8 s (36 k-points) and 9 s (45 k-points) on 4 vCPUs (Intel Xeon).", "HSE06 single point with band energies (10 atoms, 45 k-points, bands at 3 k-points): 19 s on 16 vCPUs (Intel Xeon).", "HSE06 single point, 3 runs (30 atoms, 4 k-points, cell with vacuum): 39 to 66 s each on 16 vCPUs, summing to 2.4 min.", "Together these used 12 vCPU-hours and 4 s of an H100.", "These runs were for 8 cuts of its faces together."]}}